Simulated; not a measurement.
{"title": "A matched pair for the selective deposition of Ru: RuO₄, with pyrrole as the inhibitor, on TiN(100) and on Si₃N₄", "precursor": "RuO₄ [ruthenium tetroxide]", "inhibitor": "pyrrole", "co-reactant": "H₂ [hydrogen]", "series": ["Selective deposition: RuO₄ [ruthenium tetroxide], after each inhibitor, on two surfaces. The first is bare TiN(100), and the second is amorphous Si₃N₄ with 4.3 NH₂ and 4.3 NH per nm²"], "method": "Plane-wave PAW DFT, on periodic slabs. Learned potentials quenched any glass and proposed the poses and paths, and r²SCAN+rVV10 refined the lowest, so it gives the structures, bond lengths and charges. The other functionals' energies are single points on those structures, with hybrids only where the slab has a gap. A lower pose or path may exist, and only a few sorts of first reaction were searched. On a layer those were up to three sorts at what is left of the surface, and one attack on the inhibitor.", "known_errors": "Such calculations failed our test of whether they predict a measured selectivity. A kinetic rule, which we fixed beforehand, turned their energies into a call of growth on one surface, on the other, or with no selectivity. It was right for 22 of 50 published cases (44%), where always saying “no selectivity” is right for 25. Of the 25 selective cases it got 6 and had 3 backwards, and it called 9 of the other 25 selective. Where all the functionals agreed it was right for 19 of 38. On 24 further cases it got 11, as does that same guess. This tests the slabs, the energies and that rule together, and says nothing of any one energy's accuracy. The simpler comparisons of rates that are given here weren't tested themselves, and neither they nor the methods' agreement should be read as a forecast of whether or where a film grows. Each surface is one small, ideal patch, which is taken to stay as it is. A rate is that of the most reactive site that was found, however scarce, so a face with few such sites can seem as reactive as one with many. Steps, grain boundaries, dirt, later reactions, the precursor's decomposition in the gas and the growth of nuclei are left out, so a ratio of first steps' rates isn't a film's selectivity. This method's transition states missed our check against measurements: r²SCAN+rVV10 put 18 of 19, mostly of small molecules on silicon and metals, lower against the gas than experiments do, and was off by 0.38 eV on average (76% of their mean size, or 3.7 decades in a rate at 250 °C), and rev-vdW-DF2 by 0.30 eV (59%). A second check judged r²SCAN+rVV10's mean errors by pass marks that we fixed beforehand. Its measurements are mostly of small molecules, and its desorptions mostly of weakly bound ones, near 200 K. The 55 free-energy barriers to desorption from metals were 22% off, mostly too high, which passes, but is no better than guessing one value for all (rev-vdW-DF2 was 30% off, mostly too low, and misses). Without Au and Ag r²SCAN+rVV10's error is 32%, which would miss. The 31 on bare oxides and graphite were 18% off, which passes (rev-vdW-DF2 was 29% off, and misses). The 20 prefactors of desorption were 1.5 decades off, mostly too high, which only just passes, but is no better than guessing one value for all. The 16 free-energy barriers to a first reaction on metals were 26% off, mostly too low, which misses (rev-vdW-DF2 was 26% off, mostly too low, and misses). The 14 free-energy barriers to a layer's decomposition on metals were 51% off, mostly too high, which misses, and is no better than guessing one value for all (rev-vdW-DF2 was 50% off, and misses). The worst was four times too high, in a perfect layer that left its fragments no free site, and 3 more layers gave no value. The 10 chances that a precursor reacts at a collision were 4.2 decades off, too high in 8, which misses, and is no better than guessing one value for all (rev-vdW-DF2 was 4.0 decades off, too high in 8, and misses). About half of those references are our estimates from the dose that saturates a face, whereas the calculation is for its best site. The 12 chances that H₂ or CH₄ reacts at a collision with a metal were 1.6 decades off, too high in 12, which passes (rev-vdW-DF2 was 1.0 decades off, too high in 10, and passes). The 43 full layers' densities were 27% off, which misses. On metals the outcome was right for 42 of 43 molecules that react on heating, and 18 of 27 that leave whole, which misses. Another 5 of its slowest cases hadn't ended. No rate was checked for a precursor of Mo, Ru or Hf, on a native oxide, or for any precursor on a layer. The Si₃N₄ slab isn't in its lowest form. The values here count from the slab as it was prepared, unless they say otherwise.", "definitions": "Energies are electronic ones, in eV, with no zero-point term. A binding energy, a top and a reaction energy count from the surface and the molecule apart, and are negative where they lie lower. A reaction's top is its highest saddle, or what stands in for one, and its products may lie higher still. Its barrier is that top above the whole molecule's bound state, as it's given. No barrier was searched between that state and the gas or a path's start, so the desorption barrier is taken as the binding's size. A reaction's values are those of the site where its path was followed, and its product may lie lower at another. A table of the fastest reaction's rates takes each method's own fastest at each temperature. But on a layer each reaction's way in from the gas was followed too, and gives the top where it's the harder step. A layer's loss counts from the intact layer, with any co-reactant apart. It's that of one of the better-held molecules, so a weaker one may go sooner, and the last ones later. A method that has no value for it is given r²SCAN+rVV10's in the fates. Those and the uptakes are a freshly dosed layer's, before any co-reactant. A star marks what is bound to the surface, and ·H a molecule or ligand that has taken up a hydrogen.", "rates": {"about": "Rates are by transition-state theory, from each named method's energies on r²SCAN+rVV10's structures, with a value for each temperature. The spread is the range of the methods' logarithms. rev-vdW-DF2 and optB88-vdW are close kin, so their agreement shows little. Gases are ideal, with their translation, rigid rotation, symmetry number and spin. Calculated vibrations are r²SCAN+rVV10's harmonic ones, of the whole molecule and of the surface's light atoms that it engages. A small imaginary one counts as real, and any under 50 cm⁻¹ is raised to that. Vibrations from the clean face are r²SCAN+rVV10's harmonic ones for the same sort of state without the inhibitor, so they leave out any entropy that crowding takes. Estimated vibrations come from a rule of ours, which turns a gas's rigid motions into soft vibrations and is fitted to calculated ones, so their prefactors are only typical ones. On 919 calculated states, most of them outside that fit, it misses the free energy's thermal part by 12% on average (about 13-fold in a rate at 280 °C), and by far more with bulky ligands, so it's shifted to match a like calculated state where there is one. Every site is taken to cover 0.2 nm², to match the calculated one, to ignore its neighbours and to trap each molecule that strikes it while it's empty. Desorption follows from that by detailed balance. “At once” marks a constant over kT/h, about 10¹³ s⁻¹, where this theory fails and no spread is given. A reaction's rate is how fast an unreacted site is converted for good, if that were its only reaction. A product can fall back until its by-product leaves, or until a further step uses it up, which is assumed to take a second. Only the time that a site spends unreacted is counted, so a rate can exceed that step's. A layer's group that leaves as a molecule counts as lost only once it's in the gas. An H atom that splits off an arriving molecule on a metal is assumed not to return. The rate includes the wait for a molecule, so it can't exceed the collisions, and methods that all reach that limit may still differ on the barrier. Tunnelling, other conformers and a weakly bound molecule's free gliding are left out, so the spread isn't the whole error. These are single steps on an ideal face, and not rates of growth.", "celsius": [150, 250, 350], "pressures_Pa": {"precursor": 10, "inhibitor": 100, "co-reactant": 100}}, "surfaces": {"TiN(100)": {"is": "bare TiN(100)", "work_function_eV": {"r²SCAN+rVV10": 2.79}}, "Si₃N₄": {"is": "amorphous Si₃N₄ with 4.3 NH₂ and 4.3 NH per nm²", "note": "This is one patch of 1.2 nm² of one glass, whose sites differ from each other and from other patches'. Its top has tetrahedra that share an edge, which may be unusually reactive.", "slab's_band_edges_from_the_vacuum_eV": {"r²SCAN+rVV10": {"highest_filled": -4.53, "lowest_empty": -0.76}, "HSE06-D3(BJ)": {"highest_filled": -5.15, "lowest_empty": -0.75}}}}, "precursor_on_the_clean_surfaces": {"TiN(100)": {"cell": "1.16 nm², 104 atoms before the gas, 3×3 k-points and 540 eV", "doubts": ["Some of these results are doubtful; see the notes after them."], "whole_molecule": {"held_by": "4 bonds between its O and the face's Ti and 1 bond between its Ru and the face's N", "shortest_distances_Å": {"its O to the face's Ti": 1.73, "its Ru to the face's N": 1.98}, "its_most_stretched_bond": "Ru–O, by 22%", "bader_charge_of_the_bound_molecule_e": -2.63, "binding_energy_eV": {"r²SCAN+rVV10": -8.75, "rev-vdW-DF2": -7.29, "optB88-vdW": -7.72, "spread": "1.46 eV (17%)"}, "vibrations": "calculated", "desorption": {"log10_rate_constant_per_second": {"r²SCAN+rVV10": [-85.8, -66.1, -52.7], "rev-vdW-DF2": [-68.4, -51.9, -40.8], "optB88-vdW": [-73.5, -56.1, -44.3], "spread": [17.4, 14.2, 11.9]}}}, "fastest_reaction_by_r²SCAN+rVV10_at_250_C": {"equation": "RuO₄ → RuO₂* + O* + O*, in which further bonds part too", "doubts": ["Some of these results are doubtful; see the notes after them."], "sort": "scission of its Ru–O bond", "lengths_at_its_top_Å": {"Ru–O, parting": 2.93}, "bader_charge_of_the_gas's_atoms_at_its_end_e": -3.13, "barrier_eV": {"r²SCAN+rVV10": 1.77, "rev-vdW-DF2": 1.67, "optB88-vdW": 1.65, "spread": "0.12 eV (7%)"}, "top_eV": {"r²SCAN+rVV10": -6.99, "rev-vdW-DF2": -5.62, "optB88-vdW": -6.07, "spread": "1.37 eV (20%)"}, "reaction_energy_eV": {"r²SCAN+rVV10": -7.85, "rev-vdW-DF2": -6.43, "optB88-vdW": -6.95, "spread": "1.42 eV (18%)"}, "vibrations": "calculated", "notes_on_the_results": {"doubts": ["By r²SCAN+rVV10 at 250 °C its product mostly falls back, so its rate rests on the assumed further step, and would be higher if that is quicker.", "One of its bonds parts where no saddle was located, so its saddle is that of another stage.", "Bonds other than its own changed too, and the energies include that."]}}, "notes_on_the_results": {"doubts": ["The bound molecule has a bond far longer than in the gas (Ru–O, by 22%), so it's only loosely called whole."]}}, "Si₃N₄": {"cell": "1.16 nm², 105 atoms before the gas, 1×1 k-points and 540 eV", "doubts": ["Some of these results are doubtful; see the notes after them."], "whole_molecule": {"held_by": "2 bonds between its O and the face's Si and 2 bonds between its Ru and the face's N", "shortest_distances_Å": {"its O to the face's Si": 1.71, "its Ru to the face's N": 2.25}, "its_most_stretched_bond": "Ru–O, by 12%", "bader_charge_of_the_bound_molecule_e": -1.37, "binding_energy_eV": {"r²SCAN+rVV10": -1.02, "rev-vdW-DF2": -0.7, "optB88-vdW": -0.89, "HSE06-D3(BJ)": -0.78, "spread": "0.32 eV (31%)"}, "vibrations": "calculated", "desorption": {"log10_rate_constant_per_second": {"r²SCAN+rVV10": [6.9, 9.0, 10.4], "rev-vdW-DF2": [10.8, 12.2, 13.1], "optB88-vdW": [8.5, 10.3, 11.5], "HSE06-D3(BJ)": [9.8, 11.4, 12.4], "spread": [3.9, 3.2, 2.7]}}}, "fastest_reaction_by_r²SCAN+rVV10_at_250_C": {"equation": "RuO₄ → RuO₄*, with new covalent bonds", "doubts": ["Some of these results are doubtful; see the notes after them."], "sort": "a reaction in which the face's Si–N bond parts", "lengths_at_its_top_Å": {"Si–N, parting": 2.58, "O–N, forming": 2.94, "O–Si, forming": 3.66}, "bader_charge_of_the_gas's_atoms_at_its_end_e": -1.26, "barrier_eV": {"r²SCAN+rVV10": 1.43, "rev-vdW-DF2": 1.03, "optB88-vdW": 1.08, "HSE06-D3(BJ)": 1.33, "spread": "0.40 eV (28%)"}, "top_eV": {"r²SCAN+rVV10": 0.4, "rev-vdW-DF2": 0.33, "optB88-vdW": 0.19, "HSE06-D3(BJ)": 0.55, "spread": "0.36 eV (90%)"}, "reaction_energy_eV": {"r²SCAN+rVV10": -1.44, "rev-vdW-DF2": -0.91, "optB88-vdW": -1.12, "HSE06-D3(BJ)": -1.99, "spread": "1.08 eV (75%)"}, "vibrations": "calculated and estimated", "notes_on_the_results": {"doubts": ["Its top has no imaginary vibration among the atoms that were moved, so it's very flat, or needs more of the face to move.", "Its reaction energy is that of a lower form of the product, to which no way was calculated."]}}, "other_reactions": [{"equation": "N–H* + RuO₄ → N–RuO₃(OH)*", "doubts": ["Some of these results are doubtful; see the notes after them."], "r²SCAN+rVV10": {"top_eV": 0.21, "reaction_energy_eV": -0.33}, "notes_on_the_results": {"doubts": ["At 250 °C its product mostly falls back.", "The total spin changes on its way, and that crossing wasn't calculated.", "A path with a saddle 0.94 eV lower was passed over, for its poorer product or its other stages."]}}], "notes_on_the_results": {"doubts": ["In r²SCAN+rVV10 both the bound molecule and the face have gained spin, so an electron has probably moved between them, and the binding includes that.", "D3's coefficients for Ru switch near these structures, by a step of about 0.11 eV for each such atom, so HSE06-D3(BJ)'s values are less sure.", "The program warned of the electronic state or energy of the bound molecule (changed order)."]}}}, "inhibitor_on_the_clean_surfaces": {"TiN(100)": {"cell": "1.16 nm², 104 atoms before the gas, 3×3 k-points and 510 eV", "whole_molecule": {"held_by": "no bond or hydrogen bond, going by distances", "shortest_distances_Å": {"its C to the face's Ti": 2.96}, "bader_charge_of_the_bound_molecule_e": 0.01, "binding_energy_eV": {"r²SCAN+rVV10": -0.8, "rev-vdW-DF2": -0.67, "optB88-vdW": -0.77, "spread": "0.13 eV (16%)"}, "vibrations": "calculated", "desorption": {"log10_prefactor_per_second_at_250_C": 16.1, "log10_rate_constant_per_second": {"r²SCAN+rVV10": [7.8, 9.4, 10.5], "rev-vdW-DF2": [9.4, 10.7, 11.6], "optB88-vdW": [8.1, 9.7, 10.7], "spread": [1.6, 1.3, 1.1]}}}, "fastest_reaction_by_r²SCAN+rVV10_at_250_C": {"equation": "pyrrole → NC₄H₄* + H*, by N–H scission, with the H going to the face's N", "doubts": ["Some of these results are doubtful; see the notes after them."], "sort": "scission of its N–H bond at the face's N", "lengths_at_its_top_Å": {"N–H, parting": 1.37, "H–N, forming": 1.22}, "bader_charge_of_the_gas's_atoms_at_its_end_e": -0.34, "barrier_eV": {"r²SCAN+rVV10": 0.57, "rev-vdW-DF2": 0.61, "optB88-vdW": 0.65, "spread": "0.08 eV (14%)"}, "top_eV": {"r²SCAN+rVV10": -0.23, "rev-vdW-DF2": -0.05, "optB88-vdW": -0.13, "spread": "0.18 eV (78%)"}, "vibrations": "calculated", "log10_prefactor_per_second_at_250_C": 12.5, "notes_on_the_results": {"doubts": ["By r²SCAN+rVV10 at 250 °C its H could return within a second, so its rate holds only if that H is carried off."]}}, "other_reactions": [{"equation": "pyrrole → C₄H₄N* + H*, by C–H scission, with the H going to the face's N", "r²SCAN+rVV10": {"top_eV": 0.49}, "notes_on_the_results": {"doubts": ["At 250 °C its product mostly falls back."]}}, {"equation": "pyrrole → C₄H₄N* + H*, by C–H scission, on the face's metal atoms", "r²SCAN+rVV10": {"top_eV": 0.85}}]}, "Si₃N₄": {"cell": "1.16 nm², 105 atoms before the gas, 1×1 k-points and 510 eV", "whole_molecule": {"held_by": "1 hydrogen bond between its H and the face's N", "shortest_distances_Å": {"its H to the face's N": 2.07}, "bader_charge_of_the_bound_molecule_e": -0.03, "binding_energy_eV": {"r²SCAN+rVV10": -0.79, "rev-vdW-DF2": -0.72, "optB88-vdW": -0.82, "HSE06-D3(BJ)": -0.86, "ωB97M-V": -0.8, "spread": "0.14 eV (18%)"}, "vibrations": "calculated", "desorption": {"log10_prefactor_per_second_at_250_C": 16.2, "log10_rate_constant_per_second": {"r²SCAN+rVV10": [8.0, 9.6, 10.6], "rev-vdW-DF2": [8.8, 10.3, 11.2], "optB88-vdW": [7.7, 9.3, 10.4], "HSE06-D3(BJ)": [7.2, 8.9, 10.1], "ωB97M-V": [7.9, 9.5, 10.5], "spread": [1.6, 1.4, 1.1]}}}, "fastest_reaction_by_r²SCAN+rVV10_at_250_C": {"equation": "pyrrole → NC₄H₄* + H*, by N–H scission, opening one of the face's Si–N bonds", "doubts": ["Its top is the highest structure on the lowest way through all that DFT's search calculated, and may be no true saddle.", "Where a top has no imaginary vibration, its softest one is taken as the reaction's.", "Some of these results are doubtful; see the notes after them."], "sort": "scission of its N–H bond", "lengths_at_its_top_Å": {"N–H, parting": 2.75, "N–Si, parting": 1.87, "H–N, forming": 1.02, "N–Si, forming": 2.72}, "bader_charge_of_the_gas's_atoms_at_its_end_e": -0.45, "barrier_eV": {"r²SCAN+rVV10": 1.15, "rev-vdW-DF2": 1.14, "optB88-vdW": 1.16, "HSE06-D3(BJ)": 1.16, "ωB97M-V": 1.11, "spread": "0.05 eV (4%)"}, "top_eV": {"r²SCAN+rVV10": 0.35, "rev-vdW-DF2": 0.42, "optB88-vdW": 0.34, "HSE06-D3(BJ)": 0.3, "ωB97M-V": 0.31, "spread": "0.12 eV (34%)"}, "vibrations": "calculated", "notes_on_the_results": {"doubts": ["An approximate top stands in for its transition state, so its rate is rough. By r²SCAN+rVV10 at 250 °C its product mostly falls back, so its rate rests on the assumed further step, and would be higher if that is quicker.", "Its top has no imaginary vibration among the atoms that were moved, so it's very flat, or needs more of the face to move."]}}, "other_reactions": [{"equation": "NH₂* + pyrrole → NC₄H₄* + NH₃", "r²SCAN+rVV10": {"top_eV": 0.83, "reaction_energy_with_the_by_product_in_the_gas_eV": -0.33}}]}}, "inhibitor_layers": {"TiN(100)": {"form": "a layer of C₄H₄N from pyrrole, held by N–Ti bonds (pyrrole → C₄H₄N* + ½ H₂)", "molecules_in_the_cell": 7, "molecules_per_nm2": 3.9, "height_Å": 4.4, "bonds_to_the_face": {"C–Ti": {"for_each_molecule": 0.4, "mean_Å": 2.6}, "N–Ti": {"for_each_molecule": 1.0, "mean_Å": 2.07}}, "share_of_the_face_hidden_from_above": 0.86, "widest_opening_from_above_Å": 1.8, "widest_opening_with_one_missing_Å": 3.9, "energy_of_adding_the_first_eV": {"r²SCAN+rVV10": -1.28, "rev-vdW-DF2": -1.03, "optB88-vdW": -1.18, "spread": "0.25 eV (20%)"}, "loss_by_H₂": {"equation": "C₄H₄N* + H₂ → pyrrole + H*", "doubts": ["Some of these results are doubtful; see the notes after them."], "top_eV": {"r²SCAN+rVV10": 0.74, "rev-vdW-DF2": 0.79, "optB88-vdW": 0.79, "spread": "0.05 eV (7%)"}, "reaction_energy_with_the_by_product_in_the_gas_eV": {"r²SCAN+rVV10": 1.05, "rev-vdW-DF2": 0.96, "optB88-vdW": 1.14, "spread": "0.18 eV (17%)"}, "vibrations": "calculated", "log10_rate_per_molecule_per_second": {"r²SCAN+rVV10": [-6.4, -4.5, -3.2], "rev-vdW-DF2": [-6.9, -4.9, -3.6], "optB88-vdW": [-7.0, -5.0, -3.6], "spread": [0.6, 0.5, 0.4]}, "notes_on_the_results": {"doubts": ["A path with a saddle 0.15 eV lower was passed over, for its poorer product or its other stages.", "This is of H₂'s binding. The face has rearranged under the bound molecule, in that 1 of its Ti–C bonds parted. The binding includes that, and no barrier to it was searched for."]}}}, "Si₃N₄": {"form": "a layer of C₄H₄N and H from pyrrole, held by N–Si bonds, in which each molecule has opened one of the face's own bonds (pyrrole → C₄H₄N* + H*)", "doubts": ["Some of these results are doubtful; see the notes after them."], "molecules_in_the_cell": 2, "molecules_per_nm2": 1.7, "height_Å": 3.8, "bonds_to_the_face": {"N–Si": {"for_each_molecule": 1.0, "mean_Å": 1.76}}, "share_of_the_face_hidden_from_above": 0.4, "widest_opening_from_above_Å": 6.9, "widest_opening_with_one_missing_Å": 8.5, "face's_protons_left_in_the_cell": {"N–H": 17}, "energy_of_adding_the_first_eV": {"r²SCAN+rVV10": -2.04, "rev-vdW-DF2": -1.89, "optB88-vdW": -2.06, "HSE06-D3(BJ)": -1.98, "ωB97M-V": -2.02, "spread": "0.17 eV (8%)"}, "notes_on_the_results": {"doubts": ["By r²SCAN+rVV10 this form wouldn't be taken up in 100 s at 100 Pa and then stay for a second, between 100 and 300 °C, so the layer may not form.", "The layer that we call full hides 40% of the face, not counting the face's own groups, and has an opening 6.9 Å wide. One more molecule can be added, and only our criterion on its energy stops the layer there.", "Its first molecule's energy is -2.04 eV in r²SCAN+rVV10, where the separate calculation of its reactions on the clean face gave -0.69, at another site or in another pose or cell."]}}}, "precursor_on_a_full_layer": {"TiN(100)": {"cell": "1.78 nm², with 223 atoms in the slab and its layer, 2×2 k-points and a cutoff of 540 eV", "doubts": ["Some of these results are doubtful; see the notes after them."], "whole_molecule": {"held_by": "bonding of its O to the face's Ti", "shortest_distances_Å": {"its O to the face's Ti": 1.75}, "height_of_its_Ru_above_the_undisturbed_layer's_highest_heavy_atom_Å": -1.4, "bader_charge_of_the_bound_molecule_e": -1.81, "binding_energy_eV": {"r²SCAN+rVV10": -5.48, "rev-vdW-DF2": -4.41, "optB88-vdW": -4.89, "spread": "1.07 eV (20%)"}, "vibrations": "estimated", "desorption": {"log10_prefactor_per_second_at_250_C": 17.8, "log10_rate_constant_per_second": {"r²SCAN+rVV10": [-47.2, -34.8, -26.3], "rev-vdW-DF2": [-34.4, -24.4, -17.6], "optB88-vdW": [-40.1, -29.0, -21.5], "spread": [12.8, 10.4, 8.7]}}}, "reactions": "No further reaction was searched, since in the learned potential the precursor reacts freely with the face itself. The products of scission of its Ru–O bond didn't keep their bonds as DFT relaxed them.", "notes_on_the_results": {"doubts": ["The search moved inhibitors by up to 2.1 Å across the face, and the energies include that. No barrier to those moves was calculated, so the layer may block more than this shows."]}}, "Si₃N₄": "It wasn't calculated, since this layer isn't shown to stay at any of these temperatures, by any of the methods."}, "precursor_on_a_layer_with_one_molecule_missing": {"TiN(100)": {"cell": "1.78 nm², with 214 atoms in the slab and its layer, 2×2 k-points and a cutoff of 540 eV", "not_searched": ["No further reaction was searched, since in the learned potential the precursor reacts freely with the face itself."], "whole_molecule": "No adsorbed state in which it stays whole is given.", "fastest_reaction_by_r²SCAN+rVV10_at_250_C": {"equation": "RuO₄ → RuO₃* + O*", "doubts": ["Some of these results are doubtful; see the notes after them."], "sort": "scission of its Ru–O bond", "lengths_at_its_top_Å": {"Ru–O, parting": 2.87}, "top_eV": {"r²SCAN+rVV10": -5.55, "rev-vdW-DF2": -4.45, "optB88-vdW": -4.85, "spread": "1.10 eV (20%)"}, "reaction_energy_eV": {"r²SCAN+rVV10": -7.9, "rev-vdW-DF2": -6.49, "optB88-vdW": -6.95, "spread": "1.41 eV (18%)"}, "vibrations": "from the clean face", "notes_on_the_results": {"doubts": ["Its saddle wasn't followed down to the reactants and the products.", "The search moved inhibitors by up to 2.5 Å across the face, and the energies include that. No barrier to those moves was calculated, so the layer may block more than this shows.", "Other bonds changed too, or an inhibitor was pushed up, and the energies include that."]}}, "log10_rate_of_the_fastest_reaction_per_site_per_second": {"r²SCAN+rVV10": [4.3, 4.3], "rev-vdW-DF2": [4.3, 4.3], "optB88-vdW": [4.3, 4.3]}, "notes_on_the_results": {"doubts": ["No sound bound state of the whole precursor was found."]}}, "Si₃N₄": "It wasn't calculated, since this layer isn't shown to stay at any of these temperatures, by any of the methods."}, "comparison": {"about": "These are calculated steps on ideal slabs, and no forecast of whether or where a film grows, even where the methods agree. A rule that we built on such steps called 22 of 50 published cases of selective deposition rightly (44%), where always saying “no selectivity” gets 25. What follows comes from the same states as the rates above. The precursor's uptake is how often an empty site gains it for at least a second. Where the bound molecule stays that long, every collision is assumed to count, less any that a calculated saddle before that state turns back. Otherwise it's the collisions times the chance of its likeliest reaction that leaves its central atom there. It has a range where a product can fall back or carry that atom off, or where the whole molecule, if it ignored its neighbours, would fill most sites but leaves within a second, as the further step that uses that state up takes a second or no time. Where r²SCAN+rVV10 has a by-product leave within that second, its calculated exit is the further step, and gives no range. By our own criterion the inhibitor stays where a lone molecule takes the layer's form within 100 s at 100 Pa, and then can't return to the gas within a second. A form that loses an H to a metal, or an acidic one to a bare metallic nitride's N or a metal's adsorbed O (whose hop to the metal is assumed), stays instead unless it's over 0.2 eV uphill in free energy, with that H adsorbed or gone as H₂ at 0.1 Pa, and always where we lack the H's energy. The layer is then taken to be complete, unless heat removes one of its molecules, or takes one over the top of a scission on a metal (other than a β hydrogen's), within a second, which may only thin it, and the precursor then has no rate. Nor has it where a form that wouldn't last crosses such a top, or loses one of two fragments other than H, sooner than it returns to the gas. Otherwise, where no form stays the surface is taken to be clean, though a few molecules may still break there, and where only another form does, whose layer wasn't calculated, the precursor has no rate. A layer is full by our own cut-off on what a further molecule gains, and a missing molecule's site is as it was before the inhibitor came. Further bonds, cross-links and reactions of a molecule's leftover ligands are left out, and only a few sorts of loss were searched. A form that has given off a by-product is assumed not to return, though on a hydroxylated oxide it might, by taking a neighbouring OH's proton.", "the_inhibitor's_fate": {"TiN(100)": {"note": "These leave out its decomposition, which has no calculated rate.", "r²SCAN+rVV10": ["stays unless it decomposes", "stays unless it decomposes", "stays unless it decomposes"], "rev-vdW-DF2": ["stays unless it decomposes", "stays unless it decomposes", "stays unless it decomposes"], "optB88-vdW": ["stays unless it decomposes", "stays unless it decomposes", "stays unless it decomposes"]}, "Si₃N₄": {"r²SCAN+rVV10": ["doesn't stay by the paths that were found", "doesn't stay by the paths that were found", "doesn't stay by the paths that were found"], "rev-vdW-DF2": ["doesn't stay by the paths that were found", "doesn't stay by the paths that were found", "doesn't stay by the paths that were found"], "optB88-vdW": ["doesn't stay by the paths that were found", "doesn't stay by the paths that were found", "doesn't stay by the paths that were found"], "HSE06-D3(BJ)": ["doesn't stay by the paths that were found", "doesn't stay by the paths that were found", "doesn't stay by the paths that were found"], "ωB97M-V": ["doesn't stay by the paths that were found", "doesn't stay by the paths that were found", "doesn't stay by the paths that were found"]}}, "log10_of_the_precursor's_uptake_on_TiN(100)_over_that_on_Si₃N₄": {"without the inhibitor": {"r²SCAN+rVV10": ["7.5 to 10.4", "6.9 to 9.2", "6.4 to 8.4"], "rev-vdW-DF2": [9.5, 9.0, "7.8 to 10.1"], "optB88-vdW": [7.9, 7.3, "6.7 to 8.4"], "spread": [2.5, 2.1, 1.7]}}, "at_250_C": {"the inhibitor": "By r²SCAN+rVV10, on TiN(100) the inhibitor stays unless it decomposes, and on Si₃N₄ it doesn't stay by the paths that were found. On TiN(100) the layer's form lasts only if the H that it loses is carried off. On TiN(100) no rate is given for the layer's loss by heat. On Si₃N₄ the inhibitor's own barrier is rough, as its top is no saddle.", "without the inhibitor": "By r²SCAN+rVV10, on TiN(100) the precursor binds by 8.8 eV and stays, and is assumed to be taken up at every collision, which is an upper limit, as any barrier on its way in is left out. On TiN(100) its bound state already has a bond far longer than in the gas, and so is partly reacted. On Si₃N₄ the precursor is taken up by reacting (RuO₄ → RuO₄*, with new covalent bonds), at about 10^-5 s⁻¹, or at about 10^-3 s⁻¹ if the product of another path (N–H* + RuO₄ → N–RuO₃(OH)*), which can fall back, is used up at once. Its calculated uptake is at least tenfold faster on TiN(100) by all 3 methods."}}, "run_times": {"about": "Measured hours of all the calculations that this pair draws on, most of which other records share. A card is a GPU.", "programs": ["dft", "dft", "PET-MAD-S 1.6.0", "simple-dftd3 1.7"], "r²SCAN+rVV10": {"core_hours": 1246.99}, "rev-vdW-DF2": {"core_hours": 117.75}, "optB88-vdW": {"core_hours": 130.42}, "HSE06-D3(BJ)": {"core_hours": 1.83, "card_hours": 0.14}, "ωB97M-V": {"core_hours": 4.24, "card_hours": 0.13}, "searches, and other runs": {"core_hours": 476.56, "card_hours": 0.22}}}